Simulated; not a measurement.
{"formula": "TiCoNiGe", "space_group": "I-4m2", "property": "magnetocrystalline anisotropy and orbital moments", "method": {"name": "r²SCAN with spin–orbit coupling, in the projected form, by second variation, summed by tetrahedra", "program": "dft", "known_error": "On 20 ferromagnetic metals in our tests, given their measured structures and orders, it had the measured easy direction for 16 and the anisotropy constant within a factor of two for 10, but another order can reverse its sign. r²SCAN has no unique form for spins that can tilt. On 60 random magnets with small cells, in the DFT code but with smearing, older PAW data and coarser k-meshes, the spin–orbit part in its multicollinear form, which we trust less, differed from the projected form's by a median of 21%, and had the other sign for 6. In the projected form, second variation came within 10% of self-consistent runs for 56 of the 58 of those that had both."}, "notes": ["The anisotropy field is 2K/M, the magnetic hardness is √(K/μ₀M²), and the bound on the energy product is for a coercivity as large as that field.", "The anisotropy is for 0 K, and includes the dipolar energy. We haven't tested the orbital moments against measurements.", "The remaining notes are on the crystal's structure and ground state.", "r²SCAN puts the magnetic metals Cr, Fe and Co too low in energy beside many of their compounds, so one that has been made can seem unstable, most of all where that element is among its competing phases.", "r²SCAN can give a metal moments that are too large, or that the real one lacks, and can choose the wrong order."], "values": {"anisotropy_constant_MJ_per_m3": 0.31, "anisotropy_energy_meV_per_magnetic_atom": 0.094, "easy_axis": "c", "direction_is_clear_of_the_k_point_error": true, "anisotropy_field_T": 2.6, "magnetic_hardness_parameter": 2.08, "bound_on_the_energy_product_kJ_per_m3": 18, "spin_magnetisation_T": 0.3, "orbital_moments_μB": {"spins along c": {"Ti": -0.012, "Co": 0.04, "Ni": 0.023}, "spins along a": {"Ti": -0.008, "Co": 0.035, "Ni": 0.012}}}, "structure": {"cell": {"a": 3.901, "c": 6.494}, "sites": [["Ti", "2a", 0, 0, 0], ["Co", "2c", 0, 0.5, 0.25], ["Ni", "2d", 0, 0.5, 0.75], ["Ge", "2b", 0, 0, 0.5]], "relaxed_in": "r²SCAN", "starting_structure": "a calculated one from the Alexandria database"}, "ground_state": {"method": "r²SCAN", "program": "dft", "energy_above_hull_meV_per_atom": 109, "magnetic_order": "ferromagnetic"}, "notes_on_the_results": {"notes": ["Spin–orbit coupling is added to the collinear state by second variation. In r²SCAN the spin moments within atomic spheres are Ti −0.10, Co 1.14, Ni 0.34, Ge 0.03 μB. The magnetic atoms are taken to be those of Co.", "The easy axis is c. Spins at right angles to it, along a, cost 0.094 meV per magnetic atom more, so K = 0.306 MJ/m³, to within about 0.041 from the k-points and how they are summed.", "In meV per magnetic atom, the energy along a less that along c is made of +0.098 from spin–orbit coupling in second variation with smearing, −0.001 from removing the smearing and −0.002 from the dipolar fields between the atoms (without a sample's shape). Half the change in each element's spin–orbit energy is Ti −0.001, Co +0.094, Ni −0.008, Ge +0.012. That splits what two elements cause together equally between them, and would add up to the first part if second order were exact.", "Orbital moments are means over a site's atoms, projected on orthogonalised (Löwdin) atomic orbitals, in second variation, and positive where parallel to the atom's spin.", "The dipolar part is summed over the spin density of the run without spin–orbit coupling. It leaves out each atom's field on itself, taking an atom to be all the points that lie nearest to it.", "In its projected form, r²SCAN sees the spin density only along the direction that is being tested, so a tilt of the spins away from that direction has no exchange field.", "The finest k-mesh has 6,912 points. The directions' energies are summed on it by tetrahedra, which have no smearing but converge more slowly with the k-mesh. The density, the spin and orbital moments and the elements' shares have a Gaussian smearing of 0.1 eV. The PAW data and the cutoff, of 561 eV, are the defaults of the DFT code."]}, "run_times": {"this_property": ["r²SCAN single point (4 atoms, 864 k-points, spin-polarised): 20 s on 4 vCPUs (Intel Xeon).", "NumPy and SciPy, dipolar sum over the spin density: 2 s on 4 vCPUs (Intel Xeon).", "r²SCAN single point with force-theorem magnetic anisotropy, continued from the converged state (4 atoms, 864 k-points, 6,912-point k-mesh for the non-self-consistent bands, spin-polarised): 2.2 min on 4 vCPUs (Intel Xeon).", "Together these used 10 vCPU-minutes."]}}